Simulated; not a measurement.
{"formula": "TlBeGaBr4", "space_group": "P2_1/m", "property": "orbital make-up of the electronic states", "method": {"name": "r²SCAN+rVV10, with Löwdin's projections of the states", "program": "our DFT code", "known_error": "In our tests on 61 crystals, our DFT code and VASP agreed within 0.05 eV on a centre and 1 point on a share nine times in ten, but another choice of orbitals often changes a share by 10 to 60% of itself, and typically moves a centre by 0.1 eV, or by 0.3 for an early metal's d and 0.7 for a metal's p."}, "notes": ["Our DFT code projects the states on free atoms' orbitals, made orthogonal by Löwdin's method, and our own script averages over energy, so counts and shares are approximate.", "A shell's centre is the mean energy of the middle 80% of its filled states, over all its element's atoms, and its marks are the means around their 10% and 90% points. Its count includes its share of the bonds, so a formally empty shell has one too.", "Energies are from the valence-band top, and states are counted down to −17 eV. A shell may have gaps between its marks, so its centre is a mean and needn't be a level. Weight in a distant band can pull a mark far out, and the centre too.", "The shares of the highest filled and the lowest empty state are means over any states that are degenerate with them. Those within 0.3 eV can differ, since a flatter band nearby can outweigh that state.", "The rest of the states lies in shells that aren't named, such as most elements' outer s, or in no orbital, as between the atoms.", "These states are calculated without spin–orbit coupling, which would split Br 4p and Tl 6p.", "The remaining notes are on the crystal's structure and ground state.", "Without spin–orbit coupling, the gap in r²SCAN+rVV10 of a halide of Tl or Pb is typically about 10% too narrow.", "With spin–orbit coupling a gap in r²SCAN+rVV10 is usually too narrow, so it needn't be nearer the real one than the gap without."], "structure": {"cell": {"a": 6.503, "b": 7.036, "c": 9.284, "beta": 110.73}, "sites": [["Tl", "2e", 0.1938, 0.25, 0.4099], ["Be", "2e", 0.6862, 0.25, 0.7867], ["Ga", "2e", 0.2827, 0.25, 0.964], ["Br", "2e", 0.8701, 0.25, 0.037], ["Br", "2e", 0.9154, 0.25, 0.6622], ["Br", "4f", 0.5228, 0.5001, 0.275]], "relaxed_in": "r²SCAN+rVV10", "starting_structure": "a calculated one from the Alexandria database"}, "values": {"filled_shells": {"Tl 6s": {"electrons_per_atom": 2.0, "centre_eV": -3.82, "lower_mark_eV": -5.2, "upper_mark_eV": -1.1}, "Tl 6p": {"electrons_per_atom": 0.7, "centre_eV": null, "lower_mark_eV": null, "upper_mark_eV": -1.3}, "Ga 4s": {"electrons_per_atom": 1.9, "centre_eV": -2.86, "lower_mark_eV": -4.9, "upper_mark_eV": -0.3}, "Ga 4p": {"electrons_per_atom": 0.8, "centre_eV": null, "lower_mark_eV": null, "upper_mark_eV": -1.3}, "Br 4p": {"electrons_per_atom": 5.3, "centre_eV": -2.24, "lower_mark_eV": -4.4, "upper_mark_eV": -1.0}}, "shares_within_0.3_eV_of_the_valence_band_top_percent": {"Br 4p": 59, "Ga 4s": 36, "Tl 6s": 2, "Ga 4p": 1, "Tl 6p": 1, "the rest": 1}, "shares_within_0.3_eV_of_the_conduction_band_bottom_percent": {"Ga 4p": 62, "Tl 6p": 22, "Br 4p": 5, "the rest": 11}, "shares_of_the_highest_filled_state_percent": {"Br 4p": 58, "Ga 4s": 37, "Tl 6s": 3, "Tl 6p": 1, "Ga 4p": 1, "the rest": 1}, "shares_of_the_lowest_empty_state_percent": {"Ga 4p": 62, "Tl 6p": 23, "Br 4p": 3, "the rest": 12}}, "ground_state": {"method": "r²SCAN+rVV10", "program": "our DFT code", "energy_above_hull_meV_per_atom": 44, "magnetic_order": "none"}, "notes_on_the_results": {"notes": ["Part of Tl 6p lies far down, among the s bands, which pull its lower mark down to −14.7 eV, and can pull its centre too, which comes out at −4.34 eV, so neither is given as a value.", "Part of Ga 4p lies far down, among the s bands, which pull its lower mark down to −14.6 eV, and can pull its centre too, which comes out at −3.85 eV, so neither is given as a value."]}, "run_times": {"this_property": ["Our DFT code, r²SCAN+rVV10 single point with density of states (14 atoms, 48 k-points, 504-point k-mesh for the density of states): 42 s on 16 vCPUs (Intel Xeon)."]}}